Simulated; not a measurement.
{"formula": "CrPd6Ag", "space_group": "P4/mmm", "property": "electric field gradients and quadrupole couplings", "method": {"name": "r²SCAN", "program": "our DFT code", "known_error": "In our tests on 74 crystals, none a known magnet or with a U, 83 quadrupole couplings lay typically 10% from the measured ones, but small ones can be far off, and in four salts with nearly degenerate d orbitals Fe's Mössbauer splittings were mostly 1.6 to 3 times too large."}, "notes": ["The gradients are for atoms at rest. Vzz is the tensor's principal value of largest size. A coupling is the size of eQVzz/h, for the isotope's tabulated quadrupole moment Q (Stone, IAEA, INDC(NDS)-0833, 2021). A site's number counts its element's sites in the structure's order.", "The gradients are those of the magnetic state, whose order, uneven filling of the orbitals or slight distortion can give a site a gradient or an asymmetry that the structure's symmetry forbids. Where it makes a site's atoms differ, the largest is given. An NQR line leaves out the hyperfine field of that order, which would split it.", "The remaining notes are on the crystal's structure and ground state.", "r²SCAN puts the magnetic metals Cr, Fe and Co too low in energy beside many of their compounds, so one that has been made can seem unstable, most of all where that element is among its competing phases.", "r²SCAN can give a metal moments that are too large, or that the real one lacks, and can choose the wrong order."], "caution": "Some of these results are doubtful; see the notes after them.", "structure": {"cell": {"a": 3.927, "c": 7.821}, "sites": [["Cr", "1a", 0, 0, 0], ["Pd", "1c", 0.5, 0.5, 0], ["Pd", "1d", 0.5, 0.5, 0.5], ["Pd", "4i", 0, 0.5, 0.2417], ["Ag", "1b", 0, 0, 0.5]], "relaxed_in": "r²SCAN", "starting_structure": "a calculated one from the Alexandria database"}, "values": {"sites": {"Cr": {"Vzz_1e21_V_per_m2": 1.52, "asymmetry": 0.0, "Vzz_axis": "along c", "isotope": "53Cr", "quadrupole_coupling_size_MHz": 5.52, "highest_NQR_line_MHz": 2.76}, "Pd1": {"Vzz_1e21_V_per_m2": -2.42, "asymmetry": 0.0, "isotope": "105Pd", "quadrupole_coupling_size_MHz": 38.6, "highest_NQR_line_MHz": 11.6}, "Pd2": {"Vzz_1e21_V_per_m2": 1.8, "asymmetry": 0.0, "isotope": "105Pd", "quadrupole_coupling_size_MHz": 28.7, "highest_NQR_line_MHz": 8.62}, "Pd3": {"Vzz_1e21_V_per_m2": -1.36, "asymmetry": 0.5, "isotope": "105Pd", "quadrupole_coupling_size_MHz": 21.7, "highest_NQR_line_MHz": 6.24}, "Ag": {"Vzz_1e21_V_per_m2": 0.94, "asymmetry": 0.0}}}, "ground_state": {"method": "r²SCAN", "program": "our DFT code", "energy_above_hull_meV_per_atom": 5, "magnetic_order": "antiferromagnetic"}, "notes_on_the_results": {"notes": ["At Cr, a coarser mesh of k-points changes the gradient by 6%.", "By Löwdin's projections, Cr's d orbitals hold 4.83 electrons, and dxy + dx²−y² − (dxz + dyz)/2 − dz² is +0.10, with z along the axis of Vzz. These counts move charge from anions to cations, so they compare only between sites with like neighbours, and to about 0.03 electron. A positive imbalance makes Vzz more positive, but uneven p orbitals, which aren't counted, often outweigh it.", "The gradient at Pd1, Pd2 and Pd3 is what is left of large parts that cancel. In our repeats of gradients over 0.3 × 10²¹ V/m² that passed our other checks, our DFT code's and VASP's sizes differed by over a quarter at 3 of 36 sites of Pd and 12 of 55 of Pt.", "At Pd1, Pd2, Pd3 and Ag, a coarser mesh of k-points may change the gradient by up to a quarter, or by 0.04 × 10²¹ V/m² where it is small."]}, "run_times": {"this_property": ["Our DFT code, r²SCAN single point with electric field gradients, 2 runs (16 atoms, spin-polarised): 35 s (392 k-points) and 69 s (800 k-points) on 16 vCPUs (AMD EPYC).", "Our DFT code, r²SCAN single point (16 atoms, 392 k-points, spin-polarised): 43 s on 16 vCPUs (AMD EPYC).", "Together these used 39 vCPU-minutes."]}}